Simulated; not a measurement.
{"formula": "BaGaF5", "space_group": "P2_12_12_1", "property": "lattice thermal conductivity", "of": {"temperature_K": 300}, "method": {"name": "the phonons' Boltzmann equation with three-phonon, four-phonon and isotope scattering, and wave-like tunnelling between branches, on forces from r²SCAN", "program": "The DFT code, phono3py 4.13 and FourPhonon 1.3, with our own scripts for the force constants", "known_error": "In our test of r²SCAN near 300 K on 7 crystals with such strongly damped phonons, it was typically a factor of 1.4 from the measured value, and mostly too low."}, "notes": ["The conductivity is a mean over directions, for the perfect lattice as it is at 0 K, whether or not that survives to this temperature.", "The force constants were fitted to the forces in 70 randomly displaced supercells, with Born charges found by perturbation theory with r²SCAN.", "The strongest bonds set the cubic forces' share, which says little of a loosely held atom.", "The carriers' medians are weighted by the heat that each mode carries, and that of the free path needn't be the product of the other two. These medians follow whichever modes still carry the heat, so more scattering can raise them.", "Branches are counted from the lowest at each wavevector.", "The phonons' mesh has 189 wavevectors, and a listed mode's share of the heat is that of all its equivalent wavevectors together. The modes nearest Γ also stand for the longer waves that the mesh misses, so their shares, and those of the lowest frequencies, depend on the mesh.", "Tunnelling between branches is in the conductivity, and is left out of the shares of the heat and of the medians.", "The grains' walls are taken to scatter every phonon. The values by axis within one grain have the bulk crystal's tunnelling.", "An element's sites are numbered in the order in which the structure lists them.", "Wavevectors q are in the reciprocal axes of the conventional cell.", "The remaining notes are on the crystal's structure and ground state.", "The gap of a halide in r²SCAN is typically 25 to 35% too narrow, by our tests."], "caution": "Some of these results are doubtful; see the notes after them.", "values": {"conductivity_W_per_m_K": 1.2, "conductivity_by_axis_W_per_m_K": {"a": 1.2, "b": 1.3, "c": 1.3}, "isotopically_pure_conductivity_W_per_m_K": 1.3, "conductivity_in_100_nm_grains_W_per_m_K": 1.1, "conductivity_by_axis_within_one_100_nm_grain_W_per_m_K": {"a": 1.1, "b": 1.1, "c": 1.1}, "frequency_below_which_heat_is_carried_in_100_nm_grains_cm-1": {"50%": 47, "90%": 144}, "percent_of_heat_by_the_lowest_three_branches_in_100_nm_grains": 58, "lattice_thermal_diffusivity_mm2_per_s": 0.49, "isochoric_heat_capacity_MJ_per_m3_K": 2.54, "heat_carriers": {"median_free_path_nm": 9.5, "median_speed_km_per_s": 2.1, "median_lifetime_ps": 4.0, "percent_of_heat_capacity_that_carries_half_the_heat": 0.82}, "frequency_below_which_heat_is_carried_cm-1": {"50%": 43, "90%": 127}, "percent_of_heat_by_frequency_cm-1": {"0 to 50": 63, "50 to 100": 24, "100 to 150": 4, "150 to 200": 1, "200 to 250": 1, "250 to 300": 1, "over 300": 5}, "percent_of_heat_by_branch": {"1": 27, "2": 23, "3": 12, "4": 5, "5": 12, "6": 2, "7 to 84": 20}, "modes_that_carry_the_most_heat": [{"branch": 2, "at": "q = (0, 0, 1/3)", "equivalent_wavevectors": 2, "frequency_cm-1": 18, "speed_km_per_s": 2.2, "lifetime_ps": 27, "percent_of_heat": 3.1}, {"branch": 1, "at": "q = (0, 1/7, 0)", "equivalent_wavevectors": 2, "frequency_cm-1": 18, "speed_km_per_s": 2.1, "lifetime_ps": 27, "percent_of_heat": 3.1}, {"branch": 5, "at": "q = (0, 0, 1/3)", "equivalent_wavevectors": 2, "frequency_cm-1": 39, "speed_km_per_s": 4.3, "lifetime_ps": 6.2, "percent_of_heat": 2.8}, {"branch": 1, "at": "q = (1/9, 1/7, 1/3)", "equivalent_wavevectors": 8, "frequency_cm-1": 26, "speed_km_per_s": 2.0, "lifetime_ps": 8.6, "percent_of_heat": 2.6}, {"branch": 5, "at": "q = (0, 1/7, 1/3)", "equivalent_wavevectors": 4, "frequency_cm-1": 48, "speed_km_per_s": 3.9, "lifetime_ps": 4.2, "percent_of_heat": 2.6}, {"branch": 1, "at": "q = (0, 0, 1/3)", "equivalent_wavevectors": 2, "frequency_cm-1": 16, "speed_km_per_s": 2.0, "lifetime_ps": 26, "percent_of_heat": 2.6}, {"branch": 1, "at": "q = (1/9, 0, 0)", "equivalent_wavevectors": 2, "frequency_cm-1": 16, "speed_km_per_s": 2.2, "lifetime_ps": 24, "percent_of_heat": 2.5}, {"branch": 2, "at": "q = (1/9, 0, 1/3)", "equivalent_wavevectors": 4, "frequency_cm-1": 27, "speed_km_per_s": 2.4, "lifetime_ps": 10.0, "percent_of_heat": 2.4}], "heat_capacity_weighted_anharmonic_linewidth_percent_of_frequency": 4.0, "cubic_forces_at_classical_thermal_displacements_percent_of_harmonic": 20, "four_phonon_percent_of_heat_carrying_phonons_scattering": 11, "tunnelling_percent_of_conductivity": 28}, "structure": {"cell": {"a": 4.93, "b": 5.679, "c": 13.933}, "sites": [["Ba", "4a", 0.2243, 0.1561, 0.1586], ["Ga", "4a", 0.1802, 0.1428, 0.4152], ["F", "4a", 0.0158, 0.8619, 0.002], ["F", "4a", 0.0356, 0.8945, 0.4846], ["F", "4a", 0.1189, 0.648, 0.1701], ["F", "4a", 0.1612, 0.0731, 0.8295], ["F", "4a", 0.1905, 0.6018, 0.8447]], "relaxed_in": "r²SCAN", "starting_structure": "a measured one from the Crystallography Open Database"}, "ground_state": {"method": "r²SCAN", "program": "dft", "energy_above_hull_meV_per_atom": 0, "magnetic_order": "none"}, "notes_on_the_results": {"notes": ["The conductivity would be 10% higher without four-phonon scattering, and unchanged in the relaxation-time approximation.", "Our own correction for the longest sound waves, which phono3py's mesh samples poorly, gives 12% of the conductivity.", "Tunnelling isn't calculated again for the mean values without four-phonon scattering, with one isotope of each element and in grains, but is held at 0.35 W/(m K).", "By the fitted force constants, the lowest optical mode at Γ is 38 cm⁻¹, with 37% of its kinetic energy on F (10% on F1), 34% on Ba and 29% on Ga; and the lowest mode of the waves that double the cell, at q = (0, 0, 1/2), is 24 cm⁻¹, with 43% of its kinetic energy on Ba, 33% on F and 25% on Ga. Under 40 cm⁻¹ the fit can be off by tens of cm⁻¹, and can hide a weak instability.", "At 300 K its phonons are strongly damped. Heat then also shifts their frequencies, which is left out, and can change the value by a third or more.", "A separate calculation of its harmonic spectrum, by frozen waves, found no imaginary mode at its own wavevectors.", "The remaining notes are on the crystal's structure and ground state.", "Learned potentials relaxed some other structures of this formula and put them higher, and DFT didn't calculate them, so one may still be lower."]}, "run_times": {"this_property": ["Drawing of randomly displaced supercells: 3 s on 4 vCPUs (AMD EPYC).", "r²SCAN single point, 74 runs: from 8 s (84 atoms, 3 k-points) to 31 s (140 atoms, 6 k-points) on 16 vCPUs (AMD EPYC), summing to 21 min.", "r²SCAN DFPT permittivity and Born charges with their ground state (28 atoms, 24 k-points, further k-points of its own for the field's response): 21 s on 16 vCPUs (AMD EPYC).", "phono3py and FourPhonon, phonon Boltzmann transport with three-phonon scattering and randomly sampled four-phonon processes, after a fit of force constants to given forces (28 atoms, 189 three-phonon q-points): 15 min on 16 vCPUs (AMD EPYC).", "Together these used 9.5 vCPU-hours."]}}